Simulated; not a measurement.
{"reaction": "Ta(SiH3)F4 → Ta(SiH3)F3 + F", "what": "Loss of F from tetrafluoro(silyl)tantalum as a radical, in the gas", "ligands": {"SiH3": "silyl"}, "about": "Each species is calculated as one uncharged molecule in vacuum, in its lowest form found, whatever its form in a real solid, liquid or vapour. Molecules are chosen to fill series, and some have never been made.", "series": ["Loss of F from TaF4Z as a radical, in the gas"], "method": {"program": "The DFT code, in Gaussian basis sets, with all electrons and scalar relativity (X2C).", "structures": "Shapes, conformers and spins were searched with the learned potential OrbMol-v2. The lowest few of each spin were then relaxed in PBE0-D3(BJ), which also gave the harmonic vibrations. That used x2c-TZVPPall on C and H, and the energies' basis on other atoms.", "energies": "Single points on those structures, each with a search for lower electronic states, in x2c-TZVPPall (quadruple zeta from K on) with added diffuse functions, and with no counterpoise correction. Open shells are unrestricted, and so is a singlet where that lowers it. Each species has the spin that is lowest in ωB97M-V, which is the main method. ωB97M(2) is a double hybrid. Its second-order term can fail badly for a partly filled d shell, above all in the first row.", "CCSD(T)": "On restricted Hartree–Fock orbitals, in x2c-TZVPPall, plus MP2's change on going to x2c-QZVPPall with added diffuse functions. Hf to Hg instead have cc-pwCVTZ-PP and cc-pwCVQZ-PP, with core potentials. The valence is correlated, with any shells just under it, and the rest is frozen. It isn't extrapolated to a complete basis.", "thermal_terms": "An ideal gas at 1 bar, of rigid rotors with PBE0-D3(BJ)'s unscaled harmonic vibrations. The entropy of modes under about 100 cm⁻¹ is damped by Grimme's formula. Only one conformer counts, so entropies and free energies of floppy molecules are rough. All the methods share these terms, and the spin–orbit shift.", "charges_and_bond_orders": "Intrinsic charges and spin populations come from the DFT code's own form of intrinsic atomic orbitals, and bond orders are Wiberg–Mayer indices in similar orbitals.", "spin_orbit_coupling": "Its shift is that of self-consistent two-component PBE0, in a triple-zeta basis with spin–orbit core potentials on heavy atoms. A light degenerate radical has its first-order lowering instead, and a free F, Cl or Br atom has its hydride's shift plus that lowering (an atom's from the DFT code's built-in PBE atom)."}, "check_against_measurements": "On 30 measured transition metals' bond enthalpies (nearly all to F, Cl or methyl, and none of them to Zr or Hf), ωB97M-V is off by a mean of 18 kJ/mol (4.8%), and passes the marks that were set beforehand. Its changes between like molecules are 23% off, and 47 of the 49 clear ones have the right sign. The other methods' mean errors are PBE0-D3(BJ) 3.7%, r²SCAN-D4 6.2%, ωB97M(2) 5.3%, CCSD(T) 3.8% on 25. CCSD(T)'s leaves out 1 case with a free Cu atom or opposed spins, withheld by a rule made after this check showed that such values can be far off.", "check_of_the_search": "Of 139 random reactions that were searched again, with 2.5 times the effort and other random starts, 0 of 263 species and 2 of 32 saddles came out over 4 kJ/mol lower. The largest fall in a barrier was 41 kJ/mol (13%). The reaction enthalpies moved by a mean of 0.1 kJ/mol (0.04%). That leaves out 1 whose repeat hadn't ended.", "products_less_reactants": {"enthalpy_at_298_K_kJ_per_mol": {"ωB97M-V": 572.5, "PBE0-D3(BJ)": 564.1, "r²SCAN-D4": 585.3, "ωB97M(2)": 578.9, "CCSD(T)": 585.0}, "agreement": "The 5 values agree on its sign. They span 21 kJ/mol, or 4% of ωB97M-V's.", "its_parts_kJ_per_mol": {"ωB97M-V electronic energy": 580.2, "spin–orbit shift": -3.4, "PBE0-D3(BJ) zero-point energy": -7.9, "heating to 298 K": 3.6}, "PBE0-D3(BJ)_entropy_at_298_K_J_per_mol_K": 148, "ωB97M-V_Gibbs_energy_at_1_bar_kJ_per_mol": {"298 K": 529, "500 K": 498, "700 K": 468}, "D3(BJ)_dispersion's_part_of_PBE0's_value_kJ_per_mol": 2.8}, "the_broken_bond_in_PBE0-D3(BJ)": {"ligand": "F", "distances_Å": {"Ta–F": 1.871}, "bond_order": 0.82, "relaxed_force_constant_N_per_m": 446, "ligand's_intrinsic_charge_e": -0.47, "ligand's_Bader_charge_e": -0.68, "electronic_energy_to_part_the_unrelaxed_fragments_kJ_per_mol": 627, "their_relaxation_afterwards_kJ_per_mol": {"the rest": -56, "the ligand": 0}}, "ceilings_on_the_rate": {"method": "A rough ceiling, as no path was searched: the equilibrium constant, times the rate at which the two products would rejoin if every collision of hard spheres 5 Å across did so, and at most kT/h. A barrier to rejoining, a change of spin or the need to line up makes the real rate lower, perhaps by powers of ten. It's the forward rate alone, in the high-pressure limit, so a small molecule at a reactor's pressure can be far slower, and a surface far faster. The rates aren't checked against measurements, and an error of 10 kJ/mol changes one 8-fold at 300 °C. The methods share their entropies, whose error can be tenfold too, and isn't in the spread.", "200 °C": {"log10_of_the_rate_per_s": {"ωB97M-V": -45.5, "PBE0-D3(BJ)": -44.6, "r²SCAN-D4": -46.9, "ωB97M(2)": -46.2, "CCSD(T)": -46.9}, "spread_across_methods_in_powers_of_ten": 2.3, "in_ωB97M-V": {"set_by": "the products' parting", "ΔH_kJ_per_mol": 573, "log10_of_the_prefactor_of_exp(−ΔH/RT)_per_s": 17.8}}, "300 °C": {"log10_of_the_rate_per_s": {"ωB97M-V": -34.5, "PBE0-D3(BJ)": -33.7, "r²SCAN-D4": -35.7, "ωB97M(2)": -35.1, "CCSD(T)": -35.6}, "spread_across_methods_in_powers_of_ten": 1.9, "in_ωB97M-V": {"set_by": "the products' parting", "ΔH_kJ_per_mol": 573, "log10_of_the_prefactor_of_exp(−ΔH/RT)_per_s": 17.7}}, "400 °C": {"log10_of_the_rate_per_s": {"ωB97M-V": -26.8, "PBE0-D3(BJ)": -26.1, "r²SCAN-D4": -27.7, "ωB97M(2)": -27.2, "CCSD(T)": -27.7}, "spread_across_methods_in_powers_of_ten": 1.6, "in_ωB97M-V": {"set_by": "the products' parting", "ΔH_kJ_per_mol": 573, "log10_of_the_prefactor_of_exp(−ΔH/RT)_per_s": 17.7}}}, "species": [{"species": "Ta(SiH3)F4", "name": "tetrafluoro(silyl)tantalum", "formula": "H3F4SiTa", "spin": "singlet", "starts_relaxed": {"by the learned potential": 16, "by DFT, until clearly higher": 1}, "in_PBE0-D3(BJ)": {"bonds_to_the_centre": [{"ligand": "SiH3", "count": 1, "distances_Å": {"Ta–Si": 2.646}, "bond_order": 0.94, "relaxed_force_constant_N_per_m": 136, "ligand's_intrinsic_charge_e": -0.1}, {"ligand": "F", "count": 2, "distances_Å": {"Ta–F": 1.87}, "bond_order": 0.82, "relaxed_force_constant_N_per_m": 451, "ligand's_intrinsic_charge_e": -0.47}, {"ligand": "F", "count": 2, "distances_Å": {"Ta–F": 1.844}, "bond_order": 0.87, "relaxed_force_constant_N_per_m": 483, "ligand's_intrinsic_charge_e": -0.44}], "angles_degrees": {"F–Ta–F": [92, 93, 131, 168], "F–Ta–Si": [83, 85, 114, 115]}, "centre's_charge_e": {"intrinsic": 1.91, "Bader": 2.68}, "dipole_moment_D": 0.35, "highest_filled_level_eV": -8.39, "orbital_gap_eV": 5.92, "zero_point_energy_kJ_per_mol": 86.8, "entropy_at_298_K_J_per_mol_K": 406, "strongest_harmonic_infrared_bands_[cm⁻¹,km/mol]": [[660, 238], [704, 149], [721, 112], [843, 230], [2238, 69]], "atoms_Å": "Ta 0.000 0.000 0.000; Si 1.047 2.040 -1.321; H 0.625 1.872 -2.739; H 0.478 3.306 -0.792; H 2.528 2.071 -1.241; F 1.746 -0.665 0.057; F -1.588 0.951 -0.278; F -0.568 -1.392 -1.069; F -0.074 0.227 1.827"}}, {"species": "Ta(SiH3)F3", "name": "trifluoro(silyl)tantalum", "formula": "H3F3SiTa", "spin": "doublet", "⟨S²⟩_in_ωB97M-V": 0.752, "starts_relaxed": {"by the learned potential": 16, "by DFT, until clearly higher": 6}, "in_PBE0-D3(BJ)": {"bonds_to_the_centre": [{"ligand": "SiH3", "count": 1, "distances_Å": {"Ta–Si": 2.607}, "bond_order": 0.97, "relaxed_force_constant_N_per_m": 132, "ligand's_intrinsic_charge_e": -0.19}, {"ligand": "F", "count": 2, "distances_Å": {"Ta–F": 1.854}, "bond_order": 0.88, "relaxed_force_constant_N_per_m": 461, "ligand's_intrinsic_charge_e": -0.46}, {"ligand": "F", "count": 1, "distances_Å": {"Ta–F": 1.867}, "bond_order": 0.85, "relaxed_force_constant_N_per_m": 445, "ligand's_intrinsic_charge_e": -0.47}], "angles_degrees": {"F–Ta–F": [106, 137], "F–Ta–Si": [95, 116]}, "centre's_charge_e": {"intrinsic": 1.58, "Bader": 2.2}, "centre's_intrinsic_spin_population": 0.94, "dipole_moment_D": 0.9, "highest_filled_level_eV": -5.89, "orbital_gap_eV": 3.45, "zero_point_energy_kJ_per_mol": 78.9, "entropy_at_298_K_J_per_mol_K": 395, "strongest_harmonic_infrared_bands_[cm⁻¹,km/mol]": [[669, 310], [852, 264], [928, 79], [2174, 82], [2199, 144]], "atoms_Å": "Ta 0.000 0.000 0.000; Si 0.098 0.912 2.440; H 1.476 0.984 3.010; H -0.485 2.283 2.474; H -0.719 0.035 3.325; F 0.803 1.481 -0.774; F 0.504 -1.729 0.438; F -1.698 -0.133 -0.765"}}, {"species": "F", "name": "fluorine atom", "formula": "F", "smiles": "[F]", "spin": "doublet", "⟨S²⟩_in_ωB97M-V": 0.752}], "run_times": ["search over shapes, conformers and spins, with the learned potential OrbMol-v2, 2 runs (8 to 9 atoms): 19 to 34 s each on 4 vCPUs (AMD EPYC).", "PBE0-D3(BJ) relaxations and vibrations, in the DFT code, 3 runs (1 to 9 atoms): 4 to 2,064 s each on 4 vCPUs (AMD EPYC).", "single points in four functionals, with PBE0's charges and bond orders, in the DFT code, 3 runs (1 to 9 atoms): 3 to 227 s each on 4 vCPUs (AMD EPYC).", "PBE0 single points without and with spin–orbit coupling, in the DFT code, 3 runs (2 to 9 atoms): 3 to 56 s each on 4 vCPUs (AMD EPYC).", "CCSD(T) in a triple-zeta basis, and MP2 in a quadruple-zeta one, in the DFT code, 2 runs (8 to 9 atoms): 115 to 263 s each on 16 vCPUs (AMD EPYC).", "CCSD(T) in a triple-zeta basis, and MP2 in a quadruple-zeta one, in the DFT code (1 atoms): 4 s on 4 vCPUs (AMD EPYC).", "PBE0-D3(BJ) single points of the two unrelaxed fragments, in the DFT code (8 atoms): 20 s on 4 vCPUs (AMD EPYC)."]}